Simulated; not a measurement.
{"formula": "Sr2CaAs2", "space_group": "Ibam", "property": "large polarons", "method": {"name": "r²SCAN+rVV10, by Fröhlich's model and Feynman's solution of it, from the band masses, the Born charges and the vibrations at Γ, with the response to a field in r²SCAN", "program": "dft", "known_error": "In our tests on six simple semiconductors and halides, the electrons' coupling lay within 20% of the value that follows from measurements in five (listed by Devreese, arXiv:cond-mat/0004497) and was half of it in CuCl (whose measured phonon we took from memory), and holes, edges of d or f bands and compounds of Pb, Bi or Po weren't tested."}, "notes": ["Spin–orbit coupling is left out. Where an edge is made of the levels of As, other than s levels, it can change that carrier's mass severalfold, and the other values change with the mass.", "Masses are in electron masses, at the polar phonons' energy from each band edge, and α is the Fröhlich coupling. The model leaves out short-range forces, which can trap a carrier whatever its α.", "Here k is in the reciprocal vectors of the cell that is given.", "The remaining notes are on the crystal's structure and ground state.", "The gap in r²SCAN+rVV10 is typically 20 to 30% too narrow, by our tests."], "caution": "Some of these results are doubtful; see the notes after them.", "values": {"electron_frohlich_coupling": 1.09, "electron_polaron_binding_meV": 21, "electron_polaron_mass_m_e": 0.26, "hole_frohlich_coupling": 1.81, "hole_polaron_binding_meV": 35, "hole_polaron_mass_m_e": 0.82, "mean_longitudinal_polar_phonon_meV": 19}, "structure": {"cell": {"a": 7.843, "b": 12.168, "c": 6.66}, "sites": [["Sr", "8j", 0.1412, 0.3538, 0], ["Ca", "4a", 0, 0, 0.25], ["As", "8j", 0.2485, 0.1109, 0]], "relaxed_in": "r²SCAN+rVV10", "starting_structure": "a calculated one from the Alexandria database"}, "ground_state": {"method": "r²SCAN+rVV10", "program": "dft", "energy_above_hull_meV_per_atom": 56, "magnetic_order": "none"}, "notes_on_the_results": {"notes": ["ε∞ is 6.98 and ε₀ is 19.5, and 1/ε∞ − 1/ε₀, as a mean over directions, is 0.0857. The longitudinal polar modes that screen most lie between 9 and 31 meV. One mean stands for them only roughly.", "Electrons, at Γ: the conductivity mass is 0.21, and α uses ⟨√m⟩² = 0.22. Summed over the polar modes, α is 1.09, and with a mean phonon of 19 meV the length √(ħ/2mω) is 30.6 Å. The polaron is bound by 20.8 meV, and its mass is 0.26. Another valley at the zone-boundary point k = (0, 1, 0), 0.10 eV further from the gap, is left out.", "Holes, at the zone-boundary point k = (0, 1, 0): the conductivity mass is 0.52, and α uses ⟨√m⟩² = 0.62. Summed over the polar modes, α is 1.81, and with a mean phonon of 19 meV the length √(ħ/2mω) is 17.9 Å. The polaron is bound by 35.4 meV, and its mass is 0.82. With the band's anisotropy, the coupling is taken to add to the polaron's mass as α = 2.35 would in a round band. By direction and band, the masses run from about 0.28 to 2.9 or more, so one mass stands for them only roughly.", "With so narrow a calculated gap, ε∞ and a light band's mass can be far off, and the polarons' values with them.", "The remaining notes are on the crystal's structure and ground state.", "Learned potentials relaxed some other structures of this formula and put them higher, and DFT didn't calculate them, so one may still be lower."]}, "run_times": {"this_property": ["r²SCAN+rVV10 finite-difference Γ-point phonons with their ground state (10 atoms, 48 k-points): 43 s on 16 vCPUs (AMD EPYC).", "r²SCAN DFPT permittivity and Born charges with their ground state (10 atoms, 48 k-points, further k-points of its own for the field's response): 40 s on 16 vCPUs (AMD EPYC).", "r²SCAN+rVV10 single point with band energies, 2 runs (10 atoms, 32 k-points, bands at 56 k-points): 10 s each on 16 vCPUs (AMD EPYC).", "r²SCAN+rVV10 single point with band energies, 2 runs (10 atoms, 32 k-points, bands at 4 k-points): 10 s each on 4 vCPUs (AMD EPYC).", "Together these used 29 vCPU-minutes."]}}